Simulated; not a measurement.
{"formula": "Pd6Cu5Sb", "space_group": "Cmmm", "property": "Bader charges", "method": {"name": "r²SCAN, with Bader's analysis of the density", "program": "our DFT code", "known_error": "In our tests on over 100 crystals, our DFT code's and VASP's mean charges of an element differed by 0.01 e in the median, and by about 0.3 e at most, in perchlorates, where our DFT code's match a calculation with all the electrons."}, "notes": ["A Bader charge is not an oxidation state: in a salt it's usually smaller, and in an alloy it also counts how the atoms share the space.", "Our own script averages the atoms' charges, and gives any maximum of the density on a bond between two like atoms of a non-metal or metalloid to those atoms.", "Electrons between the atoms, as in an electride, count as an atom's unless the density has a maximum there.", "The values leave out spin–orbit coupling."], "structure": {"cell": {"a": 4.091, "b": 12.208, "c": 6.701}, "sites": [["Pd", "4k", 0, 0, 0.2425], ["Pd", "8n", 0, 0.3327, 0.2431], ["Cu", "2b", 0.5, 0, 0], ["Cu", "4i", 0, 0.1678, 0], ["Cu", "4j", 0, 0.1754, 0.5], ["Sb", "2c", 0.5, 0, 0.5]], "relaxed_in": "r²SCAN", "starting_structure": "a calculated one from the Open Quantum Materials Database"}, "values": {"mean_charges_e": {"Pd": -0.3, "Cu": 0.23, "Sb": 0.66}, "mean_basin_volumes_Å3": {"Pd": 15.8, "Cu": 11.2, "Sb": 16.1}}, "ground_state": {"method": "r²SCAN", "program": "our DFT code", "energy_above_hull_meV_per_atom": 0, "magnetic_order": "none"}, "run_times": {"this_property": ["Our DFT code, r²SCAN single point with Bader charges (12 atoms, 480 k-points): 95 s on 4 vCPUs (Intel Xeon)."]}}